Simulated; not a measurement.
{"formula": "TaW", "space_group": "Fd-3m", "property": "surface energy and work function", "of": {"face": "(1 0 0)", "termination": "TaW, with TaW at 1.61 Å beneath it as cut"}, "method": {"name": "r²SCAN on a slab", "program": "dft", "known_error": "In our r²SCAN tests, work functions were 0.2 eV too low on average and up to 0.7 (37 faces of 16 crystals), and five elements' mean surface energies within 21% of measurement; compounds' are untested."}, "notes": ["The surface stress is rough: in our test on one face of a metal, it went from 0.8 to 1.9 N/m with the mesh and the thickness.", "The cut breaks 38.5 Ta–W (2.79 to 3.22 Å), 9.6 Ta–Ta (2.79 Å) and 9.6 W–W (2.79 Å) bonds per nm², for the two new faces together.", "The slab is bare and stoichiometric. A learned potential (PET-OMat) chose its cut and starting positions, from which r²SCAN relaxed it. A reconstruction may have been missed, and no other thickness was tried.", "The values leave out spin–orbit coupling."], "structure": {"origin_choice": 2, "cell": {"a": 6.449}, "sites": [["Ta", "8a", 0.125, 0.125, 0.125], ["W", "8b", 0.375, 0.375, 0.375]], "relaxed_in": "r²SCAN", "starting_structure": "an ordered model of a disordered alloy, made by putting other elements into a structure from the Materials Project or the Crystallography Open Database and relaxing it with the learned potential PET-OMat", "slab": {"atoms": 20, "thickness_A": 16.1, "surface_cell": {"a": 4.56, "b": 4.56, "gamma": 90.0}}}, "values": {"surface_energy_J_per_m2": 3.7, "work_function_eV": 3.94, "tensile_surface_stress_averaged_over_directions_N_per_m": 1.2, "outer_atoms_move_out_from_slab_middle_A": {"Ta": -0.07, "W": -0.26}}, "ground_state": {"method": "r²SCAN", "program": "dft", "energy_above_hull_meV_per_atom": 39, "magnetic_order": "none"}, "notes_on_the_results": {"notes": ["Another cut of this face gives 3.7 J/m².", "The remaining notes are on the crystal's structure and ground state.", "The crystal lies 39 meV per atom above another structure of this formula, one from OQMD in space group Imma."]}, "run_times": {"this_property": ["The learned potential PET-OMat, first guess at the structure, which DFT may not use (4 atoms): 13 s on 4 vCPUs (Intel Xeon).", "The learned potential PET-OMat, screening and relaxations of candidate slabs, 3 runs (at most 112 atoms): from 24 s (1 face) to 51 s (8 faces) on 16 vCPUs, summing to 1.7 min.", "r²SCAN relaxation in a fixed cell, 4 runs (cell with vacuum): from 10 s (16 atoms, 64 k-points, 6 steps) to 68 s (40 atoms, 36 k-points, 7 steps) on 16 vCPUs (AMD EPYC), summing to 2.1 min.", "r²SCAN single point, 3 runs (cell with vacuum): from 23 s (20 atoms, 144 k-points) to 56 s (40 atoms, 81 k-points) on 16 vCPUs (AMD EPYC), summing to 2.0 min.", "r²SCAN single point, 5 runs: from 17 s (4 atoms, 3,024 k-points) to 44 s (4 atoms, 3,132 k-points) on 4 vCPUs, summing to 2.6 min.", "Together these used 1.7 vCPU-hours.", "These runs were for 4 cuts of its faces together."]}}